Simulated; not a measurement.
{"formula": "Ti3InO", "space_group": "Imma", "property": "orbital make-up of the electronic states", "method": {"name": "r²SCAN, with Löwdin's projections of the states", "program": "our DFT code", "known_error": "In our tests on 61 crystals, our DFT code and VASP agreed within 0.05 eV on a centre and 1 point on a share nine times in ten, but another choice of orbitals often changes a share by 10 to 60% of itself, and typically moves a centre by 0.1 eV, or by 0.3 for an early metal's d and 0.7 for a metal's p."}, "notes": ["Our DFT code projects the states on free atoms' orbitals, made orthogonal by Löwdin's method, and our own script averages over energy, so counts and shares are approximate.", "A shell's centre is the mean energy of the middle 80% of its filled states, over all its element's atoms, and its marks are the means around their 10% and 90% points. Its count includes its share of the bonds, so a formally empty shell has one too.", "What a shell has below the lowest energy that is counted, as in the 2s bands of N, O and F, is left out, so its count can be short.", "Energies are from the Fermi level, and states are counted down to −12 eV, or −17 for In 5s. A shell may have gaps between its marks, so its centre is a mean and needn't be a level. Weight in a distant band can pull a mark far out, and the centre too.", "Densities of states are of both spins, and are converged to about 5%, except beside narrow peaks and in dips. Those at the Fermi level are averaged over about 0.1 eV, so beside a steep edge they take in its tail.", "The rest of the states lies in shells that aren't named, such as most elements' outer s, or in no orbital, as between the atoms. Most metals' empty p shells aren't projected on, so their neighbours' counts and shares take in part of that weight.", "These states are calculated without spin–orbit coupling, which would split In 5p.", "The remaining notes are on the crystal's structure and ground state.", "r²SCAN can give a metal moments that are too large, or that the real one lacks, and can choose the wrong order."], "caution": "The crystal's structure or ground state is in some doubt; see the notes after the results.", "structure": {"cell": {"a": 4.026, "b": 4.236, "c": 17.56}, "sites": [["Ti", "4e", 0, 0.25, 0.0626], ["Ti", "4e", 0, 0.25, 0.3021], ["Ti", "4e", 0, 0.25, 0.8086], ["In", "4e", 0, 0.25, 0.567], ["O", "4e", 0, 0.25, 0.1818]], "relaxed_in": "r²SCAN", "starting_structure": "a calculated one from the Alexandria database"}, "values": {"filled_shells": {"Ti 3d": {"electrons_per_atom": 2.8, "centre_eV": -1.8, "lower_mark_eV": -6.2, "upper_mark_eV": -0.4}, "In 5s": {"electrons_per_atom": 1.2, "centre_eV": -6.41, "lower_mark_eV": -8.5, "upper_mark_eV": -3.5}, "In 5p": {"electrons_per_atom": 2.6, "centre_eV": -2.73, "lower_mark_eV": -6.0, "upper_mark_eV": -0.9}, "O 2p": {"electrons_per_atom": 4.9, "centre_eV": -7.8, "lower_mark_eV": -8.6, "upper_mark_eV": -6.7}}, "states_at_the_fermi_level_per_eV_per_atom": 0.39, "mean_states_per_eV_per_atom_in_ranges_from_the_fermi_level": {"−1.5 to 0 eV": 0.67, "−0.3 to 0 eV": 0.45, "0 to 0.3 eV": 0.69, "0 to 1.5 eV": 1.01}, "shares_at_the_fermi_level_percent": {"Ti 3d": 86, "In 5p": 7, "O 2p": 2, "In 5s": 1, "the rest": 4}, "states_at_the_fermi_level_per_eV_per_atom_of_its_element": {"Ti 3d": 0.55, "In 5s": 0.018, "In 5p": 0.14, "O 2p": 0.042}}, "ground_state": {"method": "r²SCAN", "program": "our DFT code", "energy_above_hull_meV_per_atom": 35, "magnetic_order": "antiferromagnetic"}, "notes_on_the_results": {"notes": ["Within 1.5 eV of the Fermi level the density of states, per eV and atom and averaged over about 0.1 eV, is highest (1.24) at +1.00 eV. Within 1.5 eV of the Fermi level it is lowest (0.37) at −0.05 eV.", "The remaining notes are on the crystal's structure and ground state.", "Another structure of this formula, one from OQMD in space group Cmcm, lies 9 meV per atom below the crystal.", "In its magnetic order, a distortion strains the crystal by up to 0.5% and shifts atoms by up to 0.02 Å, which is averaged out in the structure that is given."]}, "run_times": {"this_property": ["Our DFT code, r²SCAN single point with density of states (20 atoms, 405 k-points, 2,312-point k-mesh for the density of states, spin-polarised): 3.3 min on 16 vCPUs (AMD EPYC)."]}}